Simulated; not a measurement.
{"reaction": "SnMe3(NMe2) → SnHMe3 + MeN=CH2", "what": "β-Hydride elimination from NMe2 in (dimethylamido)trimethyltin, in the gas", "ligands": {"Me": "methyl", "NMe2": "dimethylamido"}, "about": "Each species is calculated as one uncharged molecule in vacuum, in its lowest form found, whatever its form in a real solid, liquid or vapour. Molecules are chosen to fill series, and some have never been made.", "series": ["β-Hydride elimination from NMe2 in MMe3(NMe2), in the gas", "β-Hydride elimination from X in SnMe3X, in the gas", "β-Hydride elimination from NMe2 in Sn(NMe2)Z3, in the gas"], "method": {"program": "The DFT code, in Gaussian basis sets, with all electrons and scalar relativity (X2C).", "structures": "Shapes, conformers and spins were searched with the learned potential OrbMol-v2. The lowest few of each spin were then relaxed in PBE0-D3(BJ), which also gave the harmonic vibrations. That used x2c-TZVPPall on C and H, and the energies' basis on other atoms.", "energies": "Single points on those structures, each with a search for lower electronic states, in x2c-TZVPPall (quadruple zeta from K on) with added diffuse functions, and with no counterpoise correction. Open shells are unrestricted, and so is a singlet where that lowers it. Each species has the spin that is lowest in ωB97M-V, which is the main method. ωB97M(2) is a double hybrid.", "CCSD(T)": "On restricted Hartree–Fock orbitals, in x2c-TZVPPall, plus MP2's change on going to x2c-QZVPPall with added diffuse functions. Hf to Hg instead have cc-pwCVTZ-PP and cc-pwCVQZ-PP, with core potentials. The valence is correlated, with any shells just under it, and the rest is frozen. It isn't extrapolated to a complete basis.", "thermal_terms": "An ideal gas at 1 bar, of rigid rotors with PBE0-D3(BJ)'s unscaled harmonic vibrations. The entropy of modes under about 100 cm⁻¹ is damped by Grimme's formula. Only one conformer counts, so entropies and free energies of floppy molecules are rough. All the methods share these terms, and the spin–orbit shift.", "charges_and_bond_orders": "Intrinsic charges and spin populations come from the DFT code's own form of intrinsic atomic orbitals, and bond orders are Wiberg–Mayer indices in similar orbitals.", "spin_orbit_coupling": "Its shift is that of self-consistent two-component PBE0, in a triple-zeta basis with spin–orbit core potentials on heavy atoms. A light degenerate radical has its first-order lowering instead, and a free F, Cl or Br atom has its hydride's shift plus that lowering (an atom's from the DFT code's built-in PBE atom)."}, "check_against_measurements": "This kind of step is unchecked, as the check had no such case. On 16 measured enthalpies of reductive elimination (of H2, CH4, SiH4 or a halogen, mostly from groups 13 and 14), ωB97M-V is off by a mean of 11 kJ/mol (3.7%), and passes the marks that were set beforehand.", "check_of_the_search": "Of 139 random reactions that were searched again, with 2.5 times the effort and other random starts, 0 of 263 species and 2 of 32 saddles came out over 4 kJ/mol lower. The largest fall in a barrier was 41 kJ/mol (13%). The reaction enthalpies moved by a mean of 0.1 kJ/mol (0.04%). That leaves out 1 whose repeat hadn't ended.", "products_less_reactants": {"enthalpy_at_298_K_kJ_per_mol": {"ωB97M-V": 90.5, "PBE0-D3(BJ)": 98.7, "r²SCAN-D4": 93.2, "ωB97M(2)": 92.7, "CCSD(T)": 90.6}, "agreement": "The 5 values agree on its sign. They span 8 kJ/mol, or 9% of ωB97M-V's.", "its_parts_kJ_per_mol": {"ωB97M-V electronic energy": 106.9, "spin–orbit shift": -0.1, "PBE0-D3(BJ) zero-point energy": -16.3, "heating to 298 K": 0.0}, "PBE0-D3(BJ)_entropy_at_298_K_J_per_mol_K": 157, "ωB97M-V_Gibbs_energy_at_1_bar_kJ_per_mol": {"298 K": 44, "500 K": 10, "700 K": -24}, "D3(BJ)_dispersion's_part_of_PBE0's_value_kJ_per_mol": 14.7}, "barrier": {"path": "One step, in the reactant's spin, in which a hydrogen moves from the ligand's β carbon to the centre, through a four-membered ring. No other mechanism was searched, and one may be faster.", "search": "It's the lowest found in 16 tries with the learned potential OrbMol-v2, refined in PBE0-D3(BJ). It was followed downhill to both sides in PBE0-D3(BJ) too.", "check_against_measurements": "This reaction counts as unchecked, as the check had too few cases like it. A check on 9 measured activation energies (of β-hydride elimination from alkyls of B, Al and Ga, and of the decay of SiH4, Si2H6 and GeH4) missed its marks, as only 5 gave a saddle in PBE0. With ωB97M-V added for such saddles, 9 of the same cases give one, and ωB97M-V is off by a mean of 10 kJ/mol (6.3%), and most on Si2H6, whose saddle lies under its products. Its changes between like molecules are 83% off, and too few are clear for a verdict.", "from_the_separate_reactants_to_the_saddle_without_tunnelling": {"enthalpy_at_298_K_kJ_per_mol": {"ωB97M-V": 253.6, "PBE0-D3(BJ)": 245.6, "r²SCAN-D4": 232.5, "ωB97M(2)": 258.3, "CCSD(T)": 256.8}, "agreement": "The 5 values agree on its sign. They span 26 kJ/mol, or 10% of ωB97M-V's.", "its_parts_kJ_per_mol": {"ωB97M-V electronic energy": 270.9, "spin–orbit shift": 0.0, "PBE0-D3(BJ) zero-point energy": -15.7, "heating to 298 K": -1.6}, "PBE0-D3(BJ)_entropy_at_298_K_J_per_mol_K": -7, "ωB97M-V_Gibbs_energy_at_1_bar_kJ_per_mol": {"298 K": 256, "500 K": 256, "700 K": 256}, "D3(BJ)_dispersion's_part_of_PBE0's_value_kJ_per_mol": -1.3}, "saddle_in_PBE0-D3(BJ)": {"imaginary_wavenumber_cm⁻¹": 842, "breaking": [{"bond": "C–H", "length_Å": 1.438, "order": 0.44}, {"bond": "Sn–N", "length_Å": 2.497, "order": 0.23}], "forming": [{"bond": "Sn–H", "length_Å": 1.957, "order": 0.34}], "moving_hydrogen's_intrinsic_charge_e": -0.1, "centre's_intrinsic_charge_e": 1.29, "atoms_Å": "Sn 0.000 0.000 0.000; C 0.340 -1.406 -1.570; H -0.520 -1.455 -2.236; H 1.200 -1.044 -2.136; H 0.549 -2.391 -1.161; C -0.150 1.947 -0.968; H 0.818 2.216 -1.397; H -0.437 2.706 -0.240; H -0.894 1.915 -1.763; C 1.349 0.238 1.634; H 1.010 1.048 2.280; H 2.337 0.497 1.250; H 1.394 -0.693 2.193; C -1.826 -0.792 1.612; N -1.063 -1.847 1.302; C -1.763 -2.805 0.490; H -1.867 0.185 0.558; H -1.449 -0.130 2.394; H -2.925 -0.871 1.641; H -1.138 -3.681 0.310; H -2.053 -2.402 -0.501; H -2.693 -3.151 0.965"}}, "rates": {"method": "Transition-state theory for this one path, with no tunnelling or recrossing. It's capped where the step or its reverse would outrun the collisions of hard spheres 5 Å across. It's the forward rate alone, in the high-pressure limit, so a small molecule at a reactor's pressure can be far slower, and a surface far faster. The rates aren't checked against measurements, and an error of 10 kJ/mol changes one 8-fold at 300 °C. The methods share their entropies, whose error can be tenfold too, and isn't in the spread.", "200 °C": {"log10_of_the_rate_per_s": {"ωB97M-V": -15.2, "PBE0-D3(BJ)": -14.4, "r²SCAN-D4": -12.9, "ωB97M(2)": -15.8, "CCSD(T)": -15.6}, "spread_across_methods_in_powers_of_ten": 2.8, "in_ωB97M-V": {"set_by": "the saddle", "ΔH_kJ_per_mol": 253, "log10_of_the_prefactor_of_exp(−ΔH/RT)_per_s": 12.7}}, "300 °C": {"log10_of_the_rate_per_s": {"ωB97M-V": -10.2, "PBE0-D3(BJ)": -9.5, "r²SCAN-D4": -8.3, "ωB97M(2)": -10.7, "CCSD(T)": -10.5}, "spread_across_methods_in_powers_of_ten": 2.4, "in_ωB97M-V": {"set_by": "the saddle", "ΔH_kJ_per_mol": 253, "log10_of_the_prefactor_of_exp(−ΔH/RT)_per_s": 12.8}}, "400 °C": {"log10_of_the_rate_per_s": {"ωB97M-V": -6.7, "PBE0-D3(BJ)": -6.1, "r²SCAN-D4": -5.1, "ωB97M(2)": -7.1, "CCSD(T)": -6.9}, "spread_across_methods_in_powers_of_ten": 2.0, "in_ωB97M-V": {"set_by": "the saddle", "ΔH_kJ_per_mol": 253, "log10_of_the_prefactor_of_exp(−ΔH/RT)_per_s": 13.0}}}, "species": [{"species": "SnMe3(NMe2)", "name": "(dimethylamido)trimethyltin", "formula": "C5H15NSn", "spin": "singlet", "starts_relaxed": {"by the learned potential": 24, "by DFT, until clearly higher": 2}, "in_PBE0-D3(BJ)": {"bonds_to_the_centre": [{"ligand": "Me", "count": 2, "distances_Å": {"Sn–C": 2.14}, "bond_order": 0.88, "relaxed_force_constant_N_per_m": 217, "ligand's_intrinsic_charge_e": -0.28}, {"ligand": "Me", "count": 1, "distances_Å": {"Sn–C": 2.152}, "bond_order": 0.84, "relaxed_force_constant_N_per_m": 205, "ligand's_intrinsic_charge_e": -0.3}, {"ligand": "NMe2", "count": 1, "distances_Å": {"Sn–N": 2.046}, "bond_order": 0.78, "relaxed_force_constant_N_per_m": 250, "ligand's_intrinsic_charge_e": -0.4}], "angles_degrees": {"C–Sn–C": [111, 113], "C–Sn–N": [105, 110]}, "centre's_charge_e": {"intrinsic": 1.27, "Bader": 1.74}, "dipole_moment_D": 1.0, "highest_filled_level_eV": -5.69, "orbital_gap_eV": 5.3, "zero_point_energy_kJ_per_mol": 496.2, "entropy_at_298_K_J_per_mol_K": 472, "strongest_harmonic_infrared_bands_[cm⁻¹,km/mol]": [[776, 171], [988, 85], [1230, 75], [2927, 226], [3003, 139]], "atoms_Å": "Sn 0.000 0.000 0.000; C 0.505 -1.216 -1.688; H -0.397 -1.445 -2.255; H 1.206 -0.692 -2.337; H 0.965 -2.149 -1.362; C -0.687 1.951 -0.549; H 0.029 2.429 -1.218; H -0.808 2.578 0.334; H -1.647 1.870 -1.060; C 1.632 0.109 1.399; H 1.334 0.680 2.278; H 2.495 0.595 0.943; H 1.921 -0.894 1.714; C -1.492 -2.319 1.162; N -1.614 -0.915 0.862; C -2.289 -0.203 1.918; H -1.000 -2.850 0.343; H -2.484 -2.772 1.290; H -0.925 -2.530 2.087; H -2.396 0.855 1.665; H -1.778 -0.265 2.895; H -3.301 -0.603 2.064"}}, {"species": "SnHMe3", "name": "hydridotrimethyltin", "formula": "C3H10Sn", "spin": "singlet", "starts_relaxed": {"by the learned potential": 16, "by DFT, until clearly higher": 1}, "in_PBE0-D3(BJ)": {"bonds_to_the_centre": [{"ligand": "H", "count": 1, "distances_Å": {"Sn–H": 1.722}, "bond_order": 0.92, "relaxed_force_constant_N_per_m": 208, "ligand's_intrinsic_charge_e": -0.17}, {"ligand": "Me", "count": 3, "distances_Å": {"Sn–C": 2.146}, "bond_order": 0.89, "relaxed_force_constant_N_per_m": 214, "ligand's_intrinsic_charge_e": -0.29}], "angles_degrees": {"C–Sn–C": [110], "C–Sn–H": [109]}, "centre's_charge_e": {"intrinsic": 1.03, "Bader": 1.55}, "dipole_moment_D": 0.58, "highest_filled_level_eV": -7.83, "orbital_gap_eV": 7.56, "zero_point_energy_kJ_per_mol": 300.8, "entropy_at_298_K_J_per_mol_K": 370, "strongest_harmonic_infrared_bands_[cm⁻¹,km/mol]": [[513, 147], [765, 155], [787, 101], [1889, 217], [3155, 43]], "atoms_Å": "Sn 0.000 0.000 0.000; H -1.042 -1.278 0.495; C 1.783 -0.826 -0.864; H 2.446 -0.023 -1.187; H 1.535 -1.443 -1.728; H 2.308 -1.441 -0.134; C -1.004 1.217 -1.455; H -1.919 1.633 -1.033; H -0.357 2.038 -1.764; H -1.262 0.625 -2.333; C 0.515 1.197 1.705; H -0.380 1.625 2.156; H 1.028 0.592 2.452; H 1.176 2.009 1.400"}}, {"species": "MeN=CH2", "name": "N-methylmethanimine", "formula": "C2H5N", "smiles": "C=NC", "spin": "singlet"}], "run_times": ["search over shapes, conformers and spins, with the learned potential OrbMol-v2, 3 runs (8 to 22 atoms): 23 to 167 s each on 4 vCPUs (AMD EPYC).", "PBE0-D3(BJ) relaxations and vibrations, in the DFT code (22 atoms): 275 s on 8 vCPUs (AMD EPYC).", "single points in four functionals, with PBE0's charges and bond orders, in the DFT code, 2 runs (22 atoms): 175 to 177 s each on 8 vCPUs (AMD EPYC).", "PBE0-D3(BJ) relaxations and vibrations, in the DFT code, 2 runs (8 to 14 atoms): 34 to 156 s each on 4 vCPUs (AMD EPYC).", "single points in four functionals, with PBE0's charges and bond orders, in the DFT code, 2 runs (8 to 14 atoms): 23 to 93 s each on 4 vCPUs (AMD EPYC).", "PBE0 single points without and with spin–orbit coupling, in the DFT code, 2 runs (22 atoms): 16 to 17 s each on 8 vCPUs (AMD EPYC).", "CCSD(T) in a triple-zeta basis, and MP2 in a quadruple-zeta one, in the DFT code, 2 runs (22 atoms): 289 to 309 s each on 32 vCPUs (AMD EPYC).", "PBE0 single points without and with spin–orbit coupling, in the DFT code, 2 runs (8 to 14 atoms): 4 to 12 s each on 4 vCPUs (AMD EPYC).", "CCSD(T) in a triple-zeta basis, and MP2 in a quadruple-zeta one, in the DFT code (14 atoms): 51 s on 16 vCPUs (AMD EPYC).", "CCSD(T) in a triple-zeta basis, and MP2 in a quadruple-zeta one, in the DFT code (8 atoms): 6 s on 8 vCPUs (AMD EPYC).", "search for the saddle point, with the learned potential OrbMol-v2 (22 atoms): 582 s on 4 vCPUs (AMD EPYC).", "PBE0-D3(BJ) saddle search and vibrations, in the DFT code (22 atoms): 661 s on 8 vCPUs (AMD EPYC)."]}